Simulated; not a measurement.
{"formula": "Sc8RuGa2", "space_group": "C2/m", "property": "plasma frequency and Fermi velocity", "method": {"name": "r²SCAN", "program": "The DFT code and BoltzTraP2 26.3.1", "known_error": "In our tests on 28 metals, its plasma frequencies missed the measured ones by 13% in the median and were mostly too high, most of all in the magnets Fe and FeSn, at 1.7 and 2.6 times the measured."}, "notes": ["BoltzTraP2 interpolated the bands from 684 irreducible k-points. The sums over the Fermi surface are at 300 K, without spin–orbit coupling. The plasma frequency is Drude's, unscreened. All electrons are taken to have one mean free path λ, which isn't calculated. Correlations that make electrons heavier are left out.", "These are the figures of the magnetic order that is given, and can change much with that order."], "caution": "The crystal's structure or ground state is in some doubt; see the notes after the results.", "values": {"plasma_frequency_eV": 2.03, "rms_fermi_velocity_1e5_m_per_s": 2.17, "resistivity_times_mean_free_path_1e-16_ohm_m2": 28.0, "lowest_plasma_frequency_eV": 1.64, "highest_plasma_frequency_eV": 2.44, "resistivity_times_mean_free_path_along_best_axis_1e-16_ohm_m2": 21.1, "resistivity_times_mean_free_path_along_worst_axis_1e-16_ohm_m2": 40.5, "spin_polarisation_of_current_percent": 5}, "structure": {"cell": {"a": 16.017, "b": 4.866, "c": 6.464, "beta": 113.22}, "sites": [["Sc", "4i", 0.0975, 0, 0.4267], ["Sc", "4i", 0.1545, 0, 0.9426], ["Sc", "4i", 0.3054, 0, 0.7277], ["Sc", "4i", 0.4849, 0, 0.2206], ["Ru", "2a", 0, 0, 0], ["Ga", "4i", 0.3238, 0, 0.3138]], "relaxed_in": "r²SCAN", "starting_structure": "a calculated one from the Alexandria database"}, "ground_state": {"method": "r²SCAN", "program": "dft", "energy_above_hull_meV_per_atom": 36, "magnetic_order": "ferromagnetic", "kind_of_order_is_decided_in_this_method": false}, "notes_on_the_results": {"notes": ["The plasma frequency is 2.44 eV at 8° from c, 1.93 along b and 1.64 at 8° from the normal to the bc plane, with a root mean square of 2.03.", "The resistivity times λ is 21.1 × 10⁻¹⁶ Ω m² at 6° from c, 28.5 along b and 40.5 at 6° from the normal to the bc plane, with a harmonic mean of 28.0.", "The mean plasma frequency is 1.47 eV for the majority spin and 1.40 eV for the minority spin, which add in squares. In these sums the two spins have 0.51 and 0.20 states per eV and atom, with root-mean-square velocities of 1.86 and 2.81 × 10⁵ m/s. With one relaxation time, the current's spin polarisation is 5%, in favour of the majority spin.", "The remaining notes are on the crystal's structure and ground state.", "The magnetic order is undecided, since the lowest states are too close to rank with confidence. DFT often gives a metal weak moments that the real one lacks, so this one's may not be real."]}, "run_times": {"this_property": ["r²SCAN single point with band energies, 5 runs (11 atoms, 384 k-points, spin-polarised): from 33 s (bands at 94 k-points) to 69 s (bands at 257 k-points) on 16 vCPUs (AMD EPYC), summing to 4.8 min.", "BoltzTraP2, band interpolation and Boltzmann transport, 3 runs (11 atoms, 14 bands): from 4 s (94 irreducible k-points) to 7 s (684 irreducible k-points) on 4 vCPUs (AMD EPYC), summing to 15 s.", "Together these used 78 vCPU-minutes."]}}